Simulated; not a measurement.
{"formula": "Cr2As", "space_group": "P-62m", "property": "dilute substitutional solute", "of": {"solute": "Si"}, "method": {"name": "r²SCAN supercell, relaxed in a fixed cell and corrected for its strain", "program": "dft", "known_error": "In pure non-magnetic metals, plain r²SCAN missed 22 measured heats of solution by 0.13 eV on average and up to 0.5, 32 changes of volume by 0.6 Å³ and up to 3.8, with transition metals' the worst, and 18 bindings with a vacancy by 0.07 eV and up to 0.2, and all three heats at saturation were 0.3 to 0.7 eV too high; no compound was checked; no magnet was checked in this functional."}, "notes": ["One atom of Si took the place of one of As or Cr in a ferrimagnetic supercell of 54 atoms that repeats every 9.9 Å, and the atoms were relaxed in the fixed cell. Each of four unlike sites was calculated.", "An element's sites are numbered in the order in which the structure lists them.", "The remaining notes are on the crystal's structure and ground state.", "A real form can lie above another if it is made at high pressure or temperature. DFT can also misrank two forms, as r²SCAN puts rutile above anatase, and hcp Co above bcc.", "r²SCAN puts the magnetic metals Cr, Fe and Co too low in energy beside many of their compounds, so one that has been made can seem unstable, most of all where that element is among its competing phases.", "r²SCAN can give a metal moments that are too large, or that the real one lacks, and can choose the wrong order.", "r²SCAN's large moments on Cr made several metals' volumes over 5% too large in our tests."], "caution": "The crystal's structure or ground state is in some doubt; see the notes after the results.", "values": {"replaces": "As", "site": ["As", "1a", 0, 0, 0], "heat_of_solution_from_its_element_eV": -0.9, "chemical_potential_of_the_replaced_atom_for_that_heat_from_its_element_eV": -0.81, "heat_of_solution_at_saturation_eV": -0.26, "change_of_volume_Å3_per_solute_atom": -3.3}, "structure": {"cell": {"a": 6.504, "c": 3.744}, "sites": [["Cr", "3f", 0.4007, 0, 0], ["Cr", "3g", 0.7495, 0, 0.5], ["As", "1a", 0, 0, 0], ["As", "2d", "1/3", "2/3", 0.5]], "relaxed_in": "r²SCAN", "starting_structure": "a calculated one from the Materials Project"}, "ground_state": {"method": "r²SCAN", "program": "dft", "energy_above_hull_meV_per_atom": 89, "magnetic_order": "ferrimagnetic"}, "notes_on_the_results": {"notes": ["Its heat of solution on As1 is −0.90 eV, counted from Si (space group Fd-3m), so dissolving it gives off heat. By these energies the host lies above a mixture of other phases, and so can't grow in equilibrium. The conditions that those would set stand in for its growth, with a chemical potential, counted from the element at 0 K, of −0.81 eV for As. The heat would be −0.18 eV on As2, 1.56 eV on Cr1 and 1.66 eV on Cr2. At saturation the heat on As1 is −0.26 eV, with chemical potentials, counted from the elements at 0 K, of −0.64 eV for Si and −0.81 eV for As, in equilibrium with elemental Cr, solid CrAs from the Materials Project and solid Cr₃Si from the Materials Project. With little or no cost even then, it may dissolve far beyond the dilute limit, or form a compound that isn't listed. The host lies 89 meV per atom above its competing phases of other formulas, and is taken as level with them for the chemical potentials, which is a convention: setting them by the host and some of those phases could move a heat by many times that much.", "With the Si on As1, relaxing moves the nearest atoms: 9 Cr by 0.05 Å inwards. The Si stays on the site, and as nearest neighbours has 9 Cr at 2.43 to 2.55 Å. By the cell's stress and the host's bulk modulus, each atom of Si would shrink the crystal by 3.3 Å³, or 21% of a mean atom's volume. The Si has next to no moment. It changes the crystal's net moment by −0.25 μB.", "On As2 the Si would change the volume by −2.0 Å³, has a moment of 0.11 μB against the host's, and has 9 Cr at 2.49 to 2.60 Å. On Cr1 it would change the volume by −3.7 Å³, has a moment of 0.21 μB along the host's, and has 6 Cr at 2.66 to 2.95 Å and 5 As at 2.84 to 2.96 Å. On Cr2 it would change the volume by +3.5 Å³, has next to no moment, and has 8 Cr at 2.59 to 2.90 Å and 4 As at 2.64 to 2.72 Å.", "No site between the atoms was calculated. Each cell was relaxed again after the Si had been pushed 0.3 Å off its place, so that no symmetry could hold it. That gained no more than 0.02 eV. A lower form may still have been missed. Zero-point motion and the entropy of vibrations are left out.", "The remaining notes are on the crystal's structure and ground state.", "Another structure of this formula, a measured one (COD 9008330) in space group P4/nmm, lies 16 meV per atom below the crystal."]}, "run_times": {"this_property": ["Choice of a supercell: 3 s on 16 vCPUs (AMD EPYC).", "r²SCAN single point, 7 runs (spin-polarised): from 43 s (9 atoms, 1,050 k-points) to 8.1 min (54 atoms, 175 k-points) on 16 vCPUs, summing to 29 min.", "r²SCAN relaxation in a fixed cell, 12 runs (54 atoms, 3×3×3 k-mesh, spin-polarised): from 2.4 min (5 steps) to 6.1 min (7 steps) on 16 vCPUs (Intel Xeon), summing to 46 min.", "Together these used 20 vCPU-hours.", "Its runs, timed or not, include those on the perfect crystal, but not any shared ones behind its elements' energies and its competing phases."]}}